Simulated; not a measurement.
{"material": "amorphous Ge₁₉As₁₁Se₇₀", "family": "chalcogenide glasses", "design": {"Ge": 19, "As": 11, "Sb": 0, "Si": 0, "Ga": 0, "chalcogens": {"Se": 100}}, "nominal_atomic_percent": {"Ge": 19, "As": 11, "Se": 70.0}, "method": "A learned potential (a NEP fitted to r²SCAN-D3) cooled 16 melts of about 400 atoms from 1400 K at 0.5 K/ps in LAMMPS. The melts were cooled under 0.1 GPa, which was then released. The densities and neighbours are the potential's, at 300 K, over the 16 that stayed amorphous. The mean coordination counts an atom's neighbours, which lie within 1.18 times the sum of the covalent radii. The neighbours are counted in the same way. The rest are means over small cells, which the potential quenched faster. r²SCAN-D3 in the DFT code relaxed the atoms without spin, in a cell whose volume the potential had set, and HSE06 was run on the result. A gap lies between a cell's highest filled and lowest empty levels at Γ. The gap without tail states leaves about four orbitals per hundred atoms out of each band. The formation energy is from the elements' crystals, with no correction. The quench is many orders of magnitude faster than any real melt's, and the glass has no hydrogen or pores, so a deposited film may be denser or lighter. This composition may crystallise or unmix when it is really melted. In tests r²SCAN-D3 lowered the potential's resting cells by 20 to 75 meV/atom, so the potential's structures are approximate.", "check_against_measurements": {"summary": "This method's density was compared with 44 bulk chalcogenide glasses. It was 5% low on average and 12% low at worst, and a change between any two was off by 4.4% (root mean square). Between like glasses of one series it did no better than keeping the volume of an atom constant. The error follows the composition, for a reason that is unchecked. Ge–As–Se glasses with at most 25% Ge and at least 60% Se were 6 to 10% too light and GeS₂ 12%, while selenides with 33 to 40% Ge were within 2%, glasses with Ga within about 3%, and tellurides 0 to 5% too light. The number density is the same quantity over the known mean mass, so it has the same errors. No deposited film was compared, and nor was any gap, formation energy or coordination number.", "properties": {"density": {"bar": "met", "least_change_taken_as_resolved": "13%"}, "number density": {"bar": "met", "least_change_taken_as_resolved": "13%"}}}, "density_g_per_cm3": {"mean": 3.981, "standard_error": 0.011}, "atoms_per_nm3": {"mean": 31.006, "standard_error": 0.089}, "mean_coordination": {"mean": 2.494, "standard_error": 0.001}, "formation_energy_ev_per_atom": {"mean": -0.114, "standard_error": 0.004}, "r2scan_gap_ev": {"mean": 1.034, "standard_error": 0.121}, "r2scan_gap_without_tail_states_ev": {"mean": 1.783, "standard_error": 0.05}, "hse06_gap_ev": {"mean": 1.515, "standard_error": 0.156}, "hse06_gap_without_tail_states_ev": {"mean": 2.364, "standard_error": 0.053}, "each_glass_density_g_per_cm3": [3.964, 4.044, 4.031, 4.021, 3.982, 3.915, 3.98, 3.949, 4.003, 4.005, 3.952, 4.044, 4.019, 3.938, 3.894, 3.954], "neighbours": {"As": {"As": {"number": 0.026, "distance_angstrom": 2.598}, "Ge": {"number": 0.026, "distance_angstrom": 2.497}, "Se": {"number": 2.964, "distance_angstrom": 2.436}}, "Ge": {"As": {"number": 0.015, "distance_angstrom": 2.497}, "Ge": {"number": 0.002, "distance_angstrom": 2.793}, "Se": {"number": 3.984, "distance_angstrom": 2.387}}, "Se": {"As": {"number": 0.466, "distance_angstrom": 2.436}, "Ge": {"number": 1.081, "distance_angstrom": 2.387}, "Se": {"number": 0.456, "distance_angstrom": 2.362}}}, "small_cells": {"asked": 6, "relaxed": 6, "with_hse06": 6, "whose_relaxation_ended_early": 0, "with_crystalline_order": 0}, "run_times": ["a learned potential's quench at 0.5 K/ps in LAMMPS, 4 melts to a run, 4 runs (400 atoms): 4,490 to 4,668 s each on 4 vCPUs (AMD EPYC, Intel Xeon).", "a learned potential's quench of 6 small cells in LAMMPS (78 atoms): 162 s on 4 vCPUs (AMD EPYC).", "r²SCAN-D3 relaxation, 6 runs (77 to 82 atoms): 243 to 736 s each on 16 vCPUs (Intel Xeon).", "r²SCAN-D3 single point, 6 runs (77 to 82 atoms): 13 to 27 s each on 16 vCPUs (Intel Xeon).", "HSE06 single point, 6 runs (77 to 82 atoms): 36 to 71 s each on 16 vCPUs (Intel Xeon)."]}